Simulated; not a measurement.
{"formula": "Sr2SiS4", "space_group": "P2_1/m", "property": "quasiparticle band gap", "method": {"name": "G₀W₀ from r²SCAN, without phonons or spin–orbit coupling, but for the values that name the coupling", "program": "dft", "known_error": "In our tests on 44 semiconductors without heavy atoms, none an oxide, G₀W₀ from r²SCAN missed the measured band gap by 0.15 eV on average, and was more often too wide."}, "notes": ["For the gap with spin–orbit coupling, each band edge is moved as the coupling moves it in r²SCAN.", "Excitons absorb light below this gap: by some tens of meV in a covalent semiconductor, by up to several tenths of an eV in an oxide, and by 1 to 4 eV where molecular ions or separate groups, such as NO₂⁻ or VO₄³⁻, hold them.", "The DFT code gives the quasiparticle levels, and our own scripts extrapolate them in plane waves and k-points and interpolate them onto a denser mesh of k-points.", "Coordinates of k are in the reciprocal axes of the conventional cell."], "caution": "Some of these results are doubtful; see the notes after them.", "values": {"band_gap_eV": 4.88, "gap_type": "indirect", "valence_top_at": "Γ", "conduction_bottom_at": "zone-boundary point k = (0.5, 0, 0)", "least_direct_gap_eV": 5.08, "least_direct_gap_at": "zone-boundary point k = (0.5, 0, 0)", "numerical_error_eV": 0.06, "quasiparticle_weight_at_valence_top": 0.78, "quasiparticle_weight_at_conduction_bottom": 0.82, "gap_between_the_same_states_in_r²SCAN_eV": 3.4, "gap_between_the_same_states_with_bare_exchange_eV": 10.3, "band_gap_with_spin_orbit_eV": 4.88, "least_direct_gap_with_spin_orbit_eV": 5.08}, "measured": ["Measured: band gap 4.35 eV (monoclinic P21/m, powder, diffuse reflectance).", "Measured: optical gap 4.35 eV (roughly, the onset of absorption, at an unstated temperature, by diffuse reflectance, on a powder)."], "structure": {"cell": {"a": 6.602, "b": 6.659, "c": 8.261, "beta": 108.25}, "sites": [["Sr", "2e", 0.216, 0.25, 0.0482], ["Sr", "2e", 0.2751, 0.25, 0.5707], ["Si", "2e", 0.7788, 0.25, 0.2033], ["S", "2e", 0.5827, 0.25, 0.3644], ["S", "2e", 0.6134, 0.25, 0.9382], ["S", "4f", 0.0101, 0.5016, 0.737]], "relaxed_in": "r²SCAN", "starting_structure": "a calculated one from the Materials Project"}, "ground_state": {"method": "r²SCAN", "program": "dft", "energy_above_hull_meV_per_atom": 0, "band_gap_eV": 3.4, "magnetic_order": "none"}, "notes_on_the_results": {"notes": ["Those differ slightly, which adds to the error of any difference between the runs, and can by itself fail a check.", "On 16 k-points, with the screening and the empty bands cut off at 100 eV, G₀W₀'s gap is an unconverged 4.65 eV. Extrapolating the mesh, from 6 and 16 points, changes that by +0.01 eV. Extrapolating the basis, by runs with harder PAW files and cutoffs of up to 260 eV on a coarser mesh, and by a remainder that is fitted to higher cutoffs in small cells, changes it by +0.22 eV. The numerical error is about ±0.06 eV, mostly from the basis.", "Spin–orbit coupling changes r²SCAN's gap by under 0.02 eV.", "The remaining notes are on the crystal's structure and ground state.", "Learned potentials relaxed some other structures of this formula and put them higher, and DFT didn't calculate them, so one may still be lower."]}, "run_times": {"this_property": ["G₀W₀@r²SCAN quasiparticle energies with their ground state, 2 runs (14 atoms, 831 bands, 100 eV screening cutoff): 15 s (2 k-points) and 29 s (6 k-points) on 4 vCPUs (AMD EPYC).", "G₀W₀@r²SCAN quasiparticle energies with their ground state (14 atoms, 16 k-points, 831 bands, 100 eV screening cutoff): 27 s on 16 vCPUs (AMD EPYC).", "G₀W₀@r²SCAN quasiparticle energies with their ground state, 2 runs (14 atoms, 2 k-points): 2.1 min (891 bands, 105 eV screening cutoff) and 8.3 min (1,708 bands, 165 eV screening cutoff) on 4 vCPUs (AMD EPYC).", "G₀W₀@r²SCAN quasiparticle energies with their ground state (14 atoms, 2 k-points, 3,331 bands, 260 eV screening cutoff): 9.6 min on 16 vCPUs (AMD EPYC).", "r²SCAN single point with band energies (14 atoms, 24 k-points, bands at 4 k-points): 8 s on 4 vCPUs (AMD EPYC).", "r²SCAN+SOC single point with band energies (14 atoms, 24 k-points, with a search for the band edges over many further k-points): 15 s on 16 vCPUs (AMD EPYC).", "Together these used 3.5 vCPU-hours."]}}